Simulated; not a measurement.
{"formula": "MgTcCl6", "space_group": "C2/m", "property": "magnetic ground state among collinear orders", "method": {"name": "r²SCAN+rVV10", "program": "dft", "known_error": "On insulators without a U in our tests, it told rightly whether a magnet has a net moment or is an antiferromagnet in 124 of 135, missed measured ordered moments by 0.4 μB on average, and gave an order to 9 of 22 that really have none. Its competing phases and elements may have used any of our builds. Put on one zero, their energies agreed within 0.13 meV per atom in nine of ten, but about one magnetic run in fifty ended in another state."}, "notes": ["The moments are spins alone, and a site's is that within a sphere whose radius is about 0.4 of its atom's shortest bond. That holds only a third to three quarters of a 4d or 5d ion's spin.", "A label such as Cl1 counts that element's sites, in the structure's order.", "Without a U, the gap in r²SCAN+rVV10 of a compound with moments on an open d shell can be several times too narrow."], "caution": "Some of these results are doubtful; see the notes after them.", "values": {"magnetic_order": "antiferromagnetic", "kind_of_order_is_decided_in_this_method": true, "net_moment_μB_per_formula_unit": 0.0, "site_moments_μB": {"Tc": [2.01, -2.01], "Cl1": [0.07, -0.07], "Cl2": [0.04, -0.04]}, "list_of_orders": [{"order": "the ground state's order (spins opposed in all of the Tc–Tc pairs at 6.05 Å and half at 6.16 Å)", "energy_meV_per_magnetic_atom": -11.5}, {"order": "spins opposed in half of the Tc–Tc pairs at 6.05 Å and all at 6.16 Å", "energy_meV_per_magnetic_atom": -11.2}, {"order": "spins opposed in half of the Tc–Tc pairs at 6.05 Å and half at 6.16 Å", "energy_meV_per_magnetic_atom": -9.9}, {"order": "spins opposed in half of the Tc–Tc pairs at 6.05 Å and none at 6.16 Å", "energy_meV_per_magnetic_atom": -9.8}, {"order": "parallel spins", "energy_meV_per_magnetic_atom": 0}]}, "structure": {"cell": {"a": 6.049, "b": 10.745, "c": 6.034, "beta": 108.8}, "sites": [["Mg", "2a", 0, 0, 0], ["Tc", "2d", 0, 0.5, 0.5], ["Cl", "4i", 0.2599, 0, 0.7357], ["Cl", "8j", 0.2396, 0.3458, 0.7435]], "relaxed_in": "r²SCAN+rVV10", "starting_structure": "a calculated one from the Alexandria database"}, "ground_state": {"method": "r²SCAN+rVV10", "program": "dft", "energy_above_hull_meV_per_atom": 37}, "notes_on_the_results": {"notes": ["By their coarse meshes of k-points, the list's energies can be several meV off.", "Spins are opposed in all of the Tc–Tc pairs at 6.04 Å and in half at 6.17 Å. The spins form alternating (1 1 −1) layers, 4.5 Å apart. With its spins parallel, the net moment is 3.00 μB per formula unit, which counts the spin outside the spheres too.", "This is the lowest state found from 11 collinear starts. The list's distances and energies, per Tc, are from rougher runs with fewer k-points, on the structure relaxed from parallel spins. With the two compared states relaxed and with the full k-points, this state lies 11.6 meV per Tc below parallel spins. The list leaves out further states, from −1.8 up."]}}